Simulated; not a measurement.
{"formula": "Mo3Te4S2", "space_group": "P3m1", "property": "band gap", "method": {"name": "HSE06, without phonons or spin–orbit coupling, but for the values that name the coupling", "program": "dft", "known_error": "In our tests HSE06 closed several narrow gaps, of up to 0.3 eV, and an optical one of 0.75 eV. A zero can also be false where the real crystal has a lower symmetry."}, "notes": ["The calculation keeps the crystal's symmetry, so it could miss a gap that needs orbitals or charges to order, or atoms to pair."], "caution": "The crystal's structure or ground state is in some doubt; see the notes after the results.", "structure": {"cell": {"a": 3.405, "c": 21.1}, "sites": [["Mo", "1a", 0, 0, 0], ["Mo", "1a", 0, 0, 0.344], ["Mo", "1b", "1/3", "2/3", 0.6572], ["Te", "1a", 0, 0, 0.5696], ["Te", "1a", 0, 0, 0.7448], ["Te", "1b", "1/3", "2/3", 0.0876], ["Te", "1b", "1/3", "2/3", 0.9124], ["S", "1b", "1/3", "2/3", 0.2735], ["S", "1b", "1/3", "2/3", 0.4146]], "relaxed_in": "r²SCAN+rVV10", "starting_structure": "a calculated one from the Alexandria database"}, "values": {"band_gap_eV": 0.0, "band_gap_with_spin_orbit_eV": 0.0}, "ground_state": {"method": "r²SCAN+rVV10", "program": "dft", "energy_above_hull_meV_per_atom": 85, "band_gap_eV": 0.0, "band_gap_with_spin_orbit_eV": 0.0, "magnetic_order": "none"}, "notes_on_the_results": {"notes": ["The bands touch, cross or nearly do, so any gap is under 0.05 eV.", "The band edges aren't followed once the gap has closed, so how far the bands overlap or have crossed is unknown.", "When HSE06 is made self-consistent with spin–orbit coupling, any gap is still under 0.05 eV.", "The remaining notes are on the crystal's structure and ground state.", "The ground state's bands, in r²SCAN+rVV10, touch or overlap only slightly, and that functional can close a real gap."]}, "run_times": {"this_property": ["HSE06 single point with band energies (9 atoms, 144 k-points, bands at 5 k-points): 79 s on 16 vCPUs (AMD EPYC).", "HSE06 single point (9 atoms, 144 k-points): 29 s on 16 vCPUs (AMD EPYC).", "HSE06+SOC single point with band energies (9 atoms, 144 k-points, bands at 2 k-points): 5.4 min on 32 vCPUs (AMD EPYC).", "Together these used 3.3 vCPU-hours."]}}